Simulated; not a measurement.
{"formula": "CrNi12Cu3", "space_group": "P4/mmm", "property": "Bader charges", "method": {"name": "r²SCAN, with Bader's analysis of the density", "program": "our DFT code", "known_error": "In our tests on over 100 crystals, our DFT code's and VASP's mean charges of an element differed by 0.01 e in the median, and by about 0.3 e at most, in perchlorates, where our DFT code's match a calculation with all the electrons."}, "notes": ["Sites are numbered by element in the order of the structure's list, and are given only where an element's atoms differ by 0.05 e or more.", "A Bader charge is not an oxidation state: in a salt it's usually smaller, and in an alloy it also counts how the atoms share the space.", "Our own script averages the atoms' charges, and gives any maximum of the density on a bond between two like atoms of a non-metal or metalloid to those atoms.", "Electrons between the atoms, as in an electride, count as an atom's unless the density has a maximum there.", "The remaining notes are on the crystal's structure and ground state.", "r²SCAN puts the magnetic metals Cr, Fe and Co too low in energy beside many of their compounds, so one that has been made can seem unstable, most of all where that element is among its competing phases.", "r²SCAN can give a metal moments that are too large, or that the real one lacks, and can choose the wrong order."], "caution": "The crystal's structure or ground state is in some doubt; see the notes after the results.", "structure": {"cell": {"a": 3.504, "c": 14.023}, "sites": [["Cr", "1a", 0, 0, 0], ["Ni", "1c", 0.5, 0.5, 0], ["Ni", "1d", 0.5, 0.5, 0.5], ["Ni", "2h", 0.5, 0.5, 0.2509], ["Ni", "4i", 0, 0.5, 0.126], ["Ni", "4i", 0, 0.5, 0.3756], ["Cu", "1b", 0, 0, 0.5], ["Cu", "2g", 0, 0, 0.2516]], "relaxed_in": "r²SCAN", "starting_structure": "a calculated one from the Alexandria database"}, "values": {"mean_charges_e": {"Cr": 0.87, "Ni": -0.08, "Cu": 0.04}, "charges_of_unlike_sites_e": {"Ni1": -0.27, "Ni2": -0.02, "Ni3": -0.01, "Ni4": -0.15, "Ni5": -0.01}, "mean_basin_volumes_Å3": {"Cr": 9.6, "Ni": 10.9, "Cu": 10.5}}, "ground_state": {"method": "r²SCAN", "program": "our DFT code", "energy_above_hull_meV_per_atom": 45, "magnetic_order": "ferrimagnetic", "kind_of_order_is_decided_in_this_method": false}, "notes_on_the_results": {"notes": ["The remaining notes are on the crystal's structure and ground state.", "The magnetic order is undecided, since the lowest states are too close to rank with confidence."]}, "run_times": {"this_property": ["Our DFT code, r²SCAN single point with Bader charges (32 atoms, 600 k-points, spin-polarised): 9.1 min on 16 vCPUs (Intel Xeon)."]}}